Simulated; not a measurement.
{"formula": "ScGeMoO6", "space_group": "P4_2nm", "property": "lattice thermal conductivity", "of": {"temperature_K": 300}, "method": {"name": "the phonons' Boltzmann equation with three-phonon, four-phonon and isotope scattering but none by spins, and wave-like tunnelling between branches, on forces from r²SCAN+U", "program": "The DFT code, phono3py 4.13 and FourPhonon 1.3, with our own scripts for the force constants", "known_error": "In our test of r²SCAN near 300 K on 44 crystals that are bonded in three dimensions, it lay typically 13% above single crystals' measured values and 50% above polycrystals', and one in ten was off by a factor of 2. None of those was a metal or a magnet, or held hydrogen."}, "notes": ["The conductivity is a mean over directions, for the perfect lattice as it is at 0 K, whether or not that survives to this temperature.", "The force constants were fitted to the forces in 78 randomly displaced supercells, with Born charges found by perturbation theory with PBEsol+U, on the crystal as relaxed in that, with a U of 4.38 eV on Mo.", "The forces are those of the antiferromagnetic state that was calculated, at 0 K. Heat that the spins carry is left out, and so is their scattering of phonons. That scattering would lower the lattice's part, above all where the spins are disordered. In our test at 300 K, MnF₂, MnO and MnTe, and NiO and Fe₂O₃ with a U, came out at 0.7 to 1.4 times their measured conductivities, but Cr₂O₃ at 3.4 times.", "The strongest bonds set the cubic forces' share, which says little of a loosely held atom.", "The carriers' medians are weighted by the heat that each mode carries, and that of the free path needn't be the product of the other two. These medians follow whichever modes still carry the heat, so more scattering can raise them.", "Branches are counted from the lowest at each wavevector.", "The phonons' mesh has 405 wavevectors, and a listed mode's share of the heat is that of all its equivalent wavevectors together. The modes nearest Γ also stand for the longer waves that the mesh misses, so their shares, and those of the lowest frequencies, depend on the mesh.", "Tunnelling between branches is in the conductivity, and is left out of the shares of the heat and of the medians.", "The crystal is taken as perfectly ordered, and any mixing of its elements on one kind of site, as in a solid solution, would usually lower the conductivity, and greatly if their masses differ widely.", "The heat capacity and the diffusivity too are the vibrations' alone.", "Wavevectors q are in the reciprocal axes of the conventional cell.", "The remaining notes are on the crystal's structure and ground state.", "The gap in r²SCAN+U may be too narrow, but a U on Mo or W can also open a gap in a crystal that is really a metal.", "r²SCAN+U can choose the wrong magnetic order, or give one to a crystal that really has none.", "A U can give moments to a compound with one d electron that really has none, as it does the metal SrVO₃, and VO₂, whose ions really pair."], "values": {"conductivity_W_per_m_K": 11, "conductivity_by_axis_W_per_m_K": {"a": 11, "b": 11, "c": 11}, "isotopically_pure_conductivity_W_per_m_K": 11, "conductivity_in_100_nm_grains_W_per_m_K": 7.4, "conductivity_by_axis_within_one_100_nm_grain_W_per_m_K": {"a": 7.6, "b": 7.6, "c": 7.0}, "frequency_below_which_heat_is_carried_in_100_nm_grains_cm-1": {"50%": 119, "90%": 282}, "percent_of_heat_by_the_lowest_three_branches_in_100_nm_grains": 54, "lattice_thermal_diffusivity_mm2_per_s": 3.9, "isochoric_heat_capacity_MJ_per_m3_K": 2.81, "heat_carriers": {"median_free_path_nm": 43, "median_speed_km_per_s": 4.1, "median_lifetime_ps": 7.5, "percent_of_heat_capacity_that_carries_half_the_heat": 0.85}, "frequency_below_which_heat_is_carried_cm-1": {"50%": 91, "90%": 240}, "percent_of_heat_by_frequency_cm-1": {"0 to 50": 15, "50 to 100": 39, "100 to 150": 22, "150 to 200": 11, "200 to 250": 4, "250 to 300": 4, "300 to 350": 2, "over 350": 3}, "percent_of_heat_by_branch": {"1": 27, "2": 20, "3": 21, "4": 5, "5": 4, "6": 2, "7 to 54": 21}, "modes_that_carry_the_most_heat": [{"branch": 3, "at": "q = (1/9, 0, 0)", "equivalent_wavevectors": 4, "frequency_cm-1": 61, "speed_km_per_s": 7.4, "lifetime_ps": 23, "percent_of_heat": 5.0}, {"branch": 3, "at": "q = (1/9, 0, 1/5)", "equivalent_wavevectors": 8, "frequency_cm-1": 90, "speed_km_per_s": 8.1, "lifetime_ps": 11, "percent_of_heat": 4.6}, {"branch": 1, "at": "q = (1/9, 0, 1/5)", "equivalent_wavevectors": 8, "frequency_cm-1": 46, "speed_km_per_s": 4.1, "lifetime_ps": 40, "percent_of_heat": 4.4}, {"branch": 1, "at": "q = (1/9, 0, 0)", "equivalent_wavevectors": 4, "frequency_cm-1": 36, "speed_km_per_s": 4.4, "lifetime_ps": 57, "percent_of_heat": 4.3}, {"branch": 3, "at": "q = (0, 0, 1/5)", "equivalent_wavevectors": 2, "frequency_cm-1": 66, "speed_km_per_s": 8.9, "lifetime_ps": 32, "percent_of_heat": 4.3}, {"branch": 2, "at": "q = (1/9, 0, 1/5)", "equivalent_wavevectors": 8, "frequency_cm-1": 59, "speed_km_per_s": 5.4, "lifetime_ps": 13, "percent_of_heat": 2.5}, {"branch": 2, "at": "q = (1/9, 0, 0)", "equivalent_wavevectors": 4, "frequency_cm-1": 51, "speed_km_per_s": 6.1, "lifetime_ps": 17, "percent_of_heat": 2.5}, {"branch": 1, "at": "q = (2/9, 1/9, 0)", "equivalent_wavevectors": 8, "frequency_cm-1": 73, "speed_km_per_s": 6.5, "lifetime_ps": 11, "percent_of_heat": 2.4}], "heat_capacity_weighted_anharmonic_linewidth_percent_of_frequency": 2.0, "cubic_forces_at_classical_thermal_displacements_percent_of_harmonic": 13, "four_phonon_percent_of_heat_carrying_phonons_scattering": 4, "tunnelling_percent_of_conductivity": 6}, "structure": {"cell": {"a": 4.59, "c": 9.198}, "sites": [["Sc", "2a", 0, 0, 0], ["Ge", "2a", 0, 0, 0.3373], ["Mo", "2a", 0, 0, 0.6687], ["O", "4c", 0.1839, 0.1839, 0.4988], ["O", "4c", 0.2036, 0.2036, 0.1845], ["O", "4c", 0.2101, 0.2101, 0.8319]], "relaxed_in": "r²SCAN+U (U = 2.7 eV on Mo)", "starting_structure": "a calculated one from the Alexandria database"}, "ground_state": {"method": "r²SCAN+U", "program": "dft", "energy_above_hull_meV_per_atom": 51, "magnetic_order": "antiferromagnetic"}, "notes_on_the_results": {"notes": ["The conductivity would be 4% higher without four-phonon scattering, and unchanged in the relaxation-time approximation.", "Our own correction for the longest sound waves, which phono3py's mesh samples poorly, gives 14% of the conductivity.", "The grains' walls are taken to scatter every phonon. The conductivity in grains includes 0.72 W/(m K) of tunnelling, which was calculated again with the walls' scattering added to the modes' widths. The values by axis within one grain include tunnelling.", "Tunnelling isn't calculated again for the mean values without four-phonon scattering and with one isotope of each element, but is held at 0.71 W/(m K).", "By the fitted force constants, the lowest optical mode at Γ is 112 cm⁻¹, moving the atoms mostly perpendicular to c, with 57% of its kinetic energy on Mo, 25% on Ge and 10% on Sc; and the lowest mode of the waves that double the cell, at Z, is 71 cm⁻¹, moving the atoms mostly perpendicular to c, with 34% of its kinetic energy on Mo, 27% on Ge, 21% on Sc and 18% on O. A mode can be low because its atoms are heavy, so these shares needn't show which atom is held most loosely.", "A separate calculation of its harmonic spectrum, by frozen waves, found no imaginary mode at its own wavevectors."]}, "run_times": {"this_property": ["Drawing of randomly displaced supercells: 2 s on 4 vCPUs (AMD EPYC).", "r²SCAN+U single point, 82 runs (spin-polarised): from 13 s (54 atoms, 6 k-points) to 61 s (90 atoms, 2×2×2 k-mesh) on 16 vCPUs (AMD EPYC), summing to 41 min.", "PBEsol+U single point, 5 runs (18 atoms, spin-polarised): from 13 s (32 k-points, light settings) to 38 s (192 k-points) on 4 vCPUs (AMD EPYC), summing to 1.7 min.", "PBEsol+U search for the lowest filling of the orbitals, 2 runs (18 atoms, 16 k-points, spin-polarised, light settings): 9 to 58 s each on 4 vCPUs (AMD EPYC).", "PBEsol+U relaxation (18 atoms, 75 k-points, spin-polarised, 6 steps): 12 s on 16 vCPUs (AMD EPYC).", "PBEsol+U single point with band energies, 2 runs (18 atoms, 192 k-points, spin-polarised): 19 s (bands at 31 k-points) and 21 s (bands at 88 k-points) on 16 vCPUs (AMD EPYC).", "PBEsol+U DFPT permittivity and Born charges with their ground state (18 atoms, 72 k-points, further k-points of its own for the field's response, spin-polarised): 39 s on 16 vCPUs (AMD EPYC).", "phono3py and FourPhonon, phonon Boltzmann transport with three-phonon scattering and randomly sampled four-phonon processes, after a fit of force constants to given forces (18 atoms, 405 three-phonon q-points): 2.9 min on 16 vCPUs (AMD EPYC).", "Together these used 12 vCPU-hours."]}}